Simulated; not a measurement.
{"fragment": "CH3N(CH3)CH2CH2N", "formula": "C4H10N2", "face": "CoSi₂(110)", "about": "Part of a network of reactions for the thermal atomic layer deposition of CoSi2 on itself. The slab was cut from the crystal at rev-vdW-DF2's lattice (a = 5.349 Å), and is 7.6 Å thick, with its lowest 60% of atoms held and Co and Si outermost. In rev-vdW-DF2 its surface energy is 16% above that of the lowest face that was tried, (111), at chemical potentials midway between those of the film's equilibria with its two neighbouring solids. In rev-vdW-DF2's tests of this slab with Cl, CO and an adatom, a finer k-mesh than the energies' moved an energy of adsorption by up to 0.03 eV (1.8%), a wider cell (where the site was the same) by 0.02 eV (1.3%), and more held layers by 0.03 eV (1.8%), where the percentages are of those energies' mean size.", "method": "Plane-wave PAW DFT. rev-vdW-DF2 made the structures and vibrations, from starts that learned potentials proposed, and r²SCAN+rVV10, optB88-vdW and RPBE are single points on those structures. optB88-vdW is close kin to rev-vdW-DF2, so their agreement shows little, and RPBE has no dispersion, so it binds large fragments too weakly. A star marks what is adsorbed. Each fragment is alone in its cell on a clean face, where a film that grows is crowded and rough. Energies are electronic, with no zero-point energy unless they say so. The slab is Co30Si60, with its lowest 54 atoms held, in a cell of 1.21 nm² by 25 Å, with a dipole correction. Its k-mesh is 2×2 shifted for structures and 3×3 shifted for energies, which are extrapolated from a Gaussian smearing of 0.2 eV. Each energy had a search for lower electronic states. rev-vdW-DF2's also tested for a magnet, and the other methods have spin only where it found one. Free molecules and solids were relaxed in rev-vdW-DF2 too, in cells and meshes of their own, and each method has one cutoff for them and the slab. Atoms count as bonded within 1.22 times the sum of their covalent radii plus 0.1 Å, and hollows of different stacking aren't told apart. Wavenumbers are with the slab held still, so by the reduced mass the stretch of a bond to one of its atoms is too low, by up to about half where that atom is much the lighter.", "search": "The learned potential PET-MAD relaxed 112 starts, which were made by docking it at random sites. It then tried 96 changes to the lowest. Another learned potential relaxed 144 more starts. DFT relaxed 2 of the proposed structures.", "known_errors": ["Against 9 binding energies of H, O and small molecules on Ru, Rh and Ir, derived from measurements, the mean absolute error was 0.33 eV (29% of the mean size) in rev-vdW-DF2, 0.49 (43%) in r²SCAN+rVV10, 0.33 (29%) in optB88-vdW and 0.29 (25%) in RPBE. In rev-vdW-DF2, all of them were too strong. RPBE's error is mostly that of NH₃ and two alkanes, which it binds too weakly or not at all. In rev-vdW-DF2, 7 differences between them of over 0.2 eV (0.61 on average) were 25% off, and 100% had the right sign. So rev-vdW-DF2 missed our pass mark (0.2 eV and 25%, with differences under 50% off and 85% right in sign). Trends between faces are barely tested. No measured case had a halogen, a precursor or a large ligand, or was on Mo or a compound.", "A random 75 early fragments were searched again, about three times as hard and from another seed. In rev-vdW-DF2 that found a state over 0.1 eV lower (3% of a mean formation energy) in 6 of them, by at most 0.8 eV. The larger ones among them had had about 50 to 65 starts on PET-MAD, where later ones have 112."], "first_starts_that_became_something_else_on_PET-MAD": {"cyclo[CH2CH2N(CH3)CH2NH]*": 7, "CH3N(CH3)CH2CN* + 2 H*": 2, "cyclo[CH2CH2N(CH3)2N]*": 2, "CH3N(CH2)CH3* + CH2N*": 1}, "formation_energy_eV": {"reaction": "4 CH4(g) + 2 NH3(g) → CH3N(CH3)CH2CH2N* + 6 H2(g)", "rev-vdW-DF2": 2.32, "r²SCAN+rVV10": 2.69, "optB88-vdW": 2.16, "RPBE": 4.55, "range": "2.39 eV, 82% of their mean size (0.53 eV without RPBE)", "signs": "agree"}, "in_rev-vdW-DF2": {"bonded": "N to 1 Co; N to 2 Si", "bonds_to_the_slab_Å": {"N5–Co(s)": [2.27], "N16–Si(s)": [1.75, 1.76]}, "own_bonds_Å": {"C1–N5": 1.49, "N5–C6": 1.48, "N5–C10": 1.5, "C10–C13": 1.53, "C13–N16": 1.45}, "bader_charge_e": -1.37, "bader_charges_e": {"C1": 0.29, "N5": -0.92, "C6": 0.29, "C10": 0.29, "C13": 0.38, "N16": -1.82}, "work_function_eV": {"clean": 5.09, "with_it": 4.04}, "d_band_centre_of_the_bonded_atoms_when_clean_eV": -1.17, "largest_move_of_a_slab_atom_Å": 0.22, "wavenumbers_cm-1": "65 94 103 168 228 245 298 322 332 366 429 443 481 540 608 760 894 925 982 1012 1035 1083 1125 1140 1156 1208 1246 1278 1334 1351 1386 1406 1419 1423 1429 1437 1444 1455 2876 2891 2898 2905 2942 2968 2993 2995 3033 3037", "poses_and_their_eV_above_it_on_the_structures_mesh": [["N to 1 Co; N to 2 Si", 0.0], ["N to 1 Co; N to 2 Si", 0.03]], "structure_Å": "C1 0.00 0.00 3.05; H2 -0.09 -0.07 4.15; H3 0.96 0.47 2.80; H4 -0.81 0.63 2.66; N5 -0.07 -1.36 2.45; C6 1.01 -2.16 3.07; H7 1.06 -3.16 2.62; H8 0.84 -2.24 4.16; H9 1.97 -1.66 2.88; C10 -1.40 -1.92 2.84; H11 -2.17 -1.30 2.36; H12 -1.49 -1.80 3.94; C13 -1.66 -3.39 2.52; H14 -0.94 -4.04 3.05; H15 -2.65 -3.63 2.93; N16 -1.65 -3.69 1.10; Co(s) 0.24 -1.09 0.22; Si(s) -2.92 -4.19 -0.02; Si(s) -0.37 -3.36 -0.06"}, "run_times": ["a search for a fragment's poses with the learned potential PET-MAD (106 atoms): 808 s on 16 vCPUs (Intel Xeon).", "relaxations with a learned potential, and not DFT (106 atoms): 25 s on one shared H100.", "rev-vdW-DF2 relaxation of a slab, 3 runs (90 to 106 atoms): 25 to 118 s each on 16 vCPUs (AMD EPYC, Intel Xeon).", "rev-vdW-DF2 single point on a slab, with a search for lower electronic states, 3 runs (90 to 106 atoms): 59 to 470 s each on 16 vCPUs (AMD EPYC, Intel Xeon).", "r²SCAN+rVV10 single point on a slab, with a search for lower electronic states, 2 runs (90 to 106 atoms): 132 to 215 s each on 16 vCPUs (AMD EPYC).", "optB88-vdW single point on a slab, with a search for lower electronic states, 2 runs (90 to 106 atoms): 112 to 154 s each on 16 vCPUs (Intel Xeon).", "RPBE single point on a slab, with a search for lower electronic states, 2 runs (90 to 106 atoms): 38 to 75 s each on 16 vCPUs (AMD EPYC, Intel Xeon).", "rev-vdW-DF2 force constants of an adsorbate by finite differences in the DFT code, 3 runs (106 atoms): 472 to 708 s each on 16 vCPUs (AMD EPYC, Intel Xeon)."]}